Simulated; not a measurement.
{"property": "formation energy and charge levels of a defect in a 2D semiconductor or insulator", "host": "monolayer MoSe₂ (2H)", "formula": "MoSe2", "defect": "an interstitial of W inside the layer", "symbol": "W_i", "series": ["Interstitials in monolayer MoSe₂, with what is put in changing", "Monolayers with W as an interstitial, with the host changing"], "method": "Plane-wave PAW DFT in our DFT code, on a free-standing monolayer that repeats only in its plane, with no symmetry and no vibrations. r²SCAN+rVV10 made 105 rough relaxations in a cell of 48 sites at one k-point, from different sites, remade bonds, random moves and net spins, and from the lowest neutral shapes among 120 relaxations in a learned potential. The search had no starts from the learned potential PET-MAD. In 3,051 other cases its starts gave a neutral form over 0.1 eV (4% of a typical gap) below the other first starts' in 1.0%, and such a form of another defect in 2.4%. That test covered only neutral states. r²SCAN+rVV10 relaxed the lowest few at each charge in the main cell of 108 sites at Γ, and HSE06, which has no dispersion here, relaxed the lowest few of those, and each charge's shape at the next. r²SCAN+rVV10 also tried HSE06's lowest. rev-vdW-DF2 relaxed only r²SCAN+rVV10's lowest, or failing that HSE06's. Each of these three functionals has its own lattice, which is held. Forces were brought under 0.025 eV/Å. The charges from −2 to +2 were tried. The screened hybrid is a single point on HSE06's structure. It is r²SCAN with a share of exact exchange that follows the sheet's calculated screening, from 6% at short range to 100% at long range. Spin–orbit coupling is only in the values that name it, which are single points with any moment along the normal. Each listed charge's lowest state in the main cell was tested by our DFT code's search for lower electronic states. A charged cell is corrected to a lone defect by our own form of the dielectric-slab correction (after Komsa and others, Phys. Rev. X 4, 031044), with r²SCAN+rVV10's static polarisabilities and the far atoms' potentials.", "lab_check_and_known_error": "This kind missed its lab check for levels, sites and ionisation energies, and passed it for the type of doping. The levels were measured by tunnelling in Mo and W dichalcogenides on substrates, while these sheets are free, and are themselves uncertain by 0.1 to 0.35 eV. With spin–orbit shifts added, HSE06's one-electron levels missed 21 measured depths by 0.30 eV on average (14% of the gap, against a mark of 10%), mostly by being shallower, and ordered 87% of clearly different pairs rightly. Its charge transition levels missed 12 by 0.29 eV (15%), the screened hybrid's by 0.27 (14%), and both ordered only 55% rightly. HSE06 had the measured type of doping in 24 of 26 cases, and the site, shape or spin in 10 of 14, some of them measured on thicker crystals, and two hosts' ionisation energies missed by 3% on average. Before doubtful measurements were set aside those were 25 of 29, 10 of 15 and, for three hosts, 6%. No formation energy was checked against a measurement. In r²SCAN+rVV10, and mostly in Mo and W dichalcogenides, a cell about twice as large moved formation energies and levels by 0.02 eV on average (under 1% of the mean energy or gap), though a shallow carrier's can move by 0.2. In that functional VASP repeated 49 formation energies to 0.02 eV on average (0.7% of their mean size), and 99 levels to under 0.01 eV (0.3% of the gap). In 59 cases from across this kind, a search with three times the starts found an HSE06 state that was over 0.1 eV lower (4% of a typical gap) at 10 of 195 charges, by up to 0.85 eV, though at none in a Mo or W dichalcogenide.", "definitions": "A defect counts as named while its guests stay near their sites and no other atom leaves its own by most of a bond. Other defects of the same atoms, such as swaps, weren't searched in full. Charge transition levels are thermodynamic, between the lowest shapes and spins found at each charge, and include the weakly screened energy of charging a sheet in vacuum. Of the band gaps, only the screened hybrid's and G₀W₀'s have that energy too, so a level just beyond another method's edge (a negative depth) can be inside a free sheet's gap. The screened hybrid's depths can be a few tenths of an eV too large, as its gap is mostly wider than G₀W₀'s and lacks spin–orbit coupling. A substrate or a dielectric would narrow the gap, and make donors and acceptors shallower. A carrier spreads over the cell if its mean weight on the outer half of the atoms is over 60% of that on all. A charge that is only such a carrier isn't counted, and a method that doesn't hold a charge has no value for its levels. A defect that is positive at mid-gap acts as a donor, and one that is negative as an acceptor, while a neutral one may still be a deep trap. There two charges are given where a level lies within 0.1 eV, and a neutral defect's spread carrier counts as given up. The screening length is 2π times the in-plane polarisability. One-electron levels are Kohn–Sham eigenvalues above that method's valence band, aligned by the far atoms with no charge correction. They're among the ten bands on either side of the last filled one, less those that spread over the cell. Without spin or spin–orbit coupling each holds two electrons. HSE06's solid reservoirs have r²SCAN+rVV10's cells, which are scaled to its own minimum unless they hold layers, chains or molecules. In a limit that is rich in one of the host's elements, the monolayer sets the other's, and no further compound is considered. A method in which the monolayer is unstable against its elements has no such limits. Heights count from the bent sheet, and nearest atoms are in Å from the defect's middle, with z along the normal. Moments are Hirshfeld's. A small v is a vacancy.", "notes": ["In HSE06 and r²SCAN+rVV10 neutral W_i is metastable, since the same atoms are lower as another defect, which is described at the end. No barrier between them was calculated, and no other neutral value is of that form.", "W_i(-1) has opposed moments in HSE06, which favours them, so it may be a broken-symmetry stand-in for the true spin state. Its largest moment is 0.6 μB there, and 0.5 in r²SCAN+rVV10.", "W_i(-2) is counted, in r²SCAN+rVV10 and the runs that start from it, with a net spin of 2 μB.", "W_i(-2) has another spin within 0.05 eV in HSE06, so its spin is undecided.", "W_i(-2) has opposed moments in HSE06, which favours them, so it may be a broken-symmetry stand-in for the true spin state. Its largest moment is 0.7 μB there, and 0.6 in r²SCAN+rVV10."], "host_values": {"lattice_constants_Å": {"HSE06": [3.281], "r²SCAN+rVV10": [3.304], "rev-vdW-DF2": [3.304]}, "bonds_in_HSE06_Å": {"Mo–Se": [2.51]}, "band_gap_eV": {"HSE06": 1.98, "screened hybrid": 2.44, "r²SCAN+rVV10": 1.57, "rev-vdW-DF2": 1.49, "r²SCAN+rVV10 with spin–orbit coupling": 1.46, "G₀W₀ from r²SCAN, on HSE06's structure": 2.18}, "valence_band_from_the_vacuum_eV": {"HSE06": -5.72, "screened hybrid": -5.99, "r²SCAN+rVV10": -5.58, "rev-vdW-DF2": -5.53, "r²SCAN+rVV10 with spin–orbit coupling": -5.48}, "static_screening_length_in_r²SCAN+rVV10_Å": 49.5, "carriers_trapped_by_the_perfect_sheet": {"about": "In the same cells and methods, the sheet with no defect was searched for a pair of holes or of electrons that traps itself, from joined atoms and broken bonds, and in HSE06 for a single carrier, from a few distortions. A positive depth means that they are lower trapped than in the band, and a negative one that the state is metastable. No barrier to trapping was calculated, and none of this was checked against a measurement.", "states": [{"carriers": "an electron", "structure_in_HSE06": "No bond is made or broken. The largest moment is 0.53 μB, on Mo.", "transition": "(0/-1)", "below_the_conduction_band_eV": {"HSE06": -0.29, "screened hybrid": -0.07}}]}, "formation_energy_eV_per_formula_unit": {"HSE06": -2.31, "r²SCAN+rVV10": -2.05, "rev-vdW-DF2": -1.85}}, "formation_energy_when_neutral_eV": {"caution": "Some of these results are doubtful; see the notes after them.", "from bcc W": {"HSE06": 4.94, "r²SCAN+rVV10": 5.06, "rev-vdW-DF2": 5.02}, "notes_on_the_results": {"caution": ["At the charge 0 the same atoms were 1.0 eV lower as another defect, in HSE06, which isn't counted."]}}, "energy_released_as_the_free_neutral_atom_joins_the_sheet_eV": {"HSE06": 2.72, "r²SCAN+rVV10": 3.29, "rev-vdW-DF2": 3.71}, "charge_with_the_Fermi_level_at_mid_gap": {"HSE06": "0", "screened hybrid": "0", "r²SCAN+rVV10": "0", "rev-vdW-DF2": "0"}, "charges_stable_within_the_gap": {"HSE06": [1, 0, -1], "screened hybrid": [2, 1, 0, -1]}, "charge_transition_levels": [{"transition": "(+2/+1)", "from_the_vacuum_eV": {"HSE06": -5.78, "screened hybrid": -5.7, "r²SCAN+rVV10": -5.76, "rev-vdW-DF2": -5.69, "r²SCAN+rVV10 with spin–orbit coupling": -5.77}, "above_the_valence_band_eV": {"HSE06": -0.05, "screened hybrid": 0.29, "r²SCAN+rVV10": -0.18, "rev-vdW-DF2": -0.16, "r²SCAN+rVV10 with spin–orbit coupling": -0.29}, "below_the_conduction_band_eV": {"HSE06": 2.03, "screened hybrid": 2.15, "r²SCAN+rVV10": 1.75, "rev-vdW-DF2": 1.65, "r²SCAN+rVV10 with spin–orbit coupling": 1.75}}, {"transition": "(+1/0)", "caution": "Some of these results are doubtful; see the notes after them.", "from_the_vacuum_eV": {"HSE06": -5.13, "screened hybrid": -5.12, "r²SCAN+rVV10": -5.16, "rev-vdW-DF2": -5.23, "r²SCAN+rVV10 with spin–orbit coupling": -5.16}, "above_the_valence_band_eV": {"HSE06": 0.6, "screened hybrid": 0.86, "r²SCAN+rVV10": 0.42, "rev-vdW-DF2": 0.3, "r²SCAN+rVV10 with spin–orbit coupling": 0.33}, "below_the_conduction_band_eV": {"HSE06": 1.38, "screened hybrid": 1.57, "r²SCAN+rVV10": 1.15, "rev-vdW-DF2": 1.19, "r²SCAN+rVV10 with spin–orbit coupling": 1.14}, "notes_on_the_results": {"caution": ["At the charge 0 the same atoms were 1.0 eV lower as another defect, in HSE06, which isn't counted."]}}, {"transition": "(0/-1)", "caution": "Some of these results are doubtful; see the notes after them.", "from_the_vacuum_eV": {"HSE06": -4.06, "screened hybrid": -4.02, "r²SCAN+rVV10": -4.06, "rev-vdW-DF2": -4.04, "r²SCAN+rVV10 with spin–orbit coupling": -4.06}, "above_the_valence_band_eV": {"HSE06": 1.66, "screened hybrid": 1.97, "r²SCAN+rVV10": 1.52, "rev-vdW-DF2": 1.49, "r²SCAN+rVV10 with spin–orbit coupling": 1.42}, "below_the_conduction_band_eV": {"HSE06": 0.31, "screened hybrid": 0.47, "r²SCAN+rVV10": 0.05, "rev-vdW-DF2": 0.0, "r²SCAN+rVV10 with spin–orbit coupling": 0.04}, "notes_on_the_results": {"caution": ["At the charge 0 the same atoms were 1.0 eV lower as another defect, in HSE06, which isn't counted."]}}, {"transition": "(-1/-2)", "caution": "Some of these results are doubtful; see the notes after them.", "from_the_vacuum_eV": {"HSE06": -3.4, "screened hybrid": -3.35, "r²SCAN+rVV10": -3.39, "rev-vdW-DF2": -3.32, "r²SCAN+rVV10 with spin–orbit coupling": -3.39}, "above_the_valence_band_eV": {"HSE06": 2.32, "screened hybrid": 2.64, "r²SCAN+rVV10": 2.19, "rev-vdW-DF2": 2.21, "r²SCAN+rVV10 with spin–orbit coupling": 2.09}, "below_the_conduction_band_eV": {"HSE06": -0.35, "screened hybrid": -0.2, "r²SCAN+rVV10": -0.62, "rev-vdW-DF2": -0.72, "r²SCAN+rVV10 with spin–orbit coupling": -0.63}, "notes_on_the_results": {"caution": ["In HSE06 and the screened hybrid the perfect sheet's own level for trapped electrons is deeper than this one or within 0.2 eV of it, so in this step the defect holds them little better, if at all. At the charge -2, r²SCAN+rVV10 has another shape or spin than HSE06, and rev-vdW-DF2 starts from that. At the charge -2 the same atoms were 1.4 eV lower as another defect, in r²SCAN+rVV10's rough search, which isn't counted."]}}], "agreement_of_the_methods": "HSE06, r²SCAN+rVV10 and rev-vdW-DF2 agree on the sign of the formation energy from the elements, and span 0.12 eV, or 2% of the largest. HSE06, screened hybrid, r²SCAN+rVV10 and rev-vdW-DF2 agree on its charge at mid-gap. From the vacuum, the 4 functionals' (+2/+1) levels span 0.09 eV, or 5% of HSE06's gap. From the vacuum, the 4 functionals' (+1/0) levels span 0.11 eV, or 6% of HSE06's gap. From the vacuum, the 4 functionals' (0/-1) levels span 0.04 eV, or 2% of HSE06's gap. From the vacuum, the 4 functionals' (-1/-2) levels span 0.08 eV, or 4% of HSE06's gap.", "states": [{"charge": 2, "method": "HSE06", "net_spin_μB": 0, "structure": "One Mo lies in the sheet's middle plane, in a hollow, with 2 Mo at 2.39 Å, 1 W at 2.43 Å and 6 Se at 2.54 Å. One W lies 0.51 Å sideways from a site of Mo, with 6 Se at 2.42 (×2) and 2.73 (×4) Å and 5 Mo at 2.43, 2.92 (×2) and 3.38 (×2) Å. Of the host's atoms, these have drawn together: Mo–Mo from 3.28 to 2.91 Å (×2) and Mo–Mo from 3.28 to 2.92 Å (×2).", "Bader_charges_e": ["Mo +0.83", "W +1.04"], "one_electron_levels_in_the_gap_eV": {"HSE06": ["1.37: empty, 64% on Mo, 31% on Se, 5% on W", "1.45: empty, 72% on Mo, 26% on Se", "1.61: empty, 47% on Mo, 28% on Se, 25% on W", "1.76 (×2): empty, 72% on Mo, 25% on Se"], "r²SCAN+rVV10 with spin–orbit coupling": ["0.86 (×2): empty", "0.95 (×2): empty", "1.04 (×2): empty", "1.26 (×4): empty"]}, "charge_correction_eV": 2.88, "nearest_atoms": ["Mo -1.05 0.61 0.00", "W 1.05 -0.61 0.00", "Mo -1.03 3.00 0.00", "Mo -3.11 -0.61 0.00", "Se 2.46 -1.42 -1.79", "Se 2.46 -1.42 1.79", "Se -1.02 -1.34 -1.63", "Se 0.65 1.55 -1.63", "Se -1.02 -1.34 1.63", "Se 0.65 1.55 1.63", "Se -2.71 1.57 1.64", "Se -2.71 1.57 -1.64", "Mo 3.96 -0.39 0.00", "Mo 2.31 -3.24 0.00", "Mo 2.33 2.52 0.00", "Mo -1.02 -3.28 0.00", "Mo -4.38 2.53 0.00"], "next_states_found": [{"higher_by_eV": {"HSE06": 0.12}, "net_spin_μB": 0, "structure": "One W lies in the sheet's middle plane, in a hollow, with 3 Mo at 2.42 Å and 6 Se at 2.54 Å. Of the host's atoms, these have drawn together: Mo–Mo from 3.28 to 2.91 Å (×6)."}, {"higher_by_eV": {"HSE06": 0.41}, "net_spin_μB": 2, "structure": "One Mo lies in the sheet's middle plane, in a hollow, with 6 Se at 2.48 (×2), 2.58 (×2) and 2.64 (×2) Å, 2 Mo at 2.48 and 2.52 Å and 1 W at 2.72 Å. One W lies in the sheet's middle plane, in a hollow, with 6 Se at 2.48 (×2), 2.58 (×2) and 2.66 (×2) Å and 4 Mo at 2.50, 2.54, 2.72 and 3.69 Å. A site of Mo is empty, and around it Se–Se is 3.32, 3.35, 3.38, 3.61 (×2) and 3.66 (×4) Å, against 3.28 and 3.30 Å in the perfect sheet."}]}, {"charge": 1, "method": "HSE06", "net_spin_μB": 1, "structure": "One Mo lies in the sheet's middle plane, in a hollow, with 6 Se at 2.50 (×2), 2.57 (×2) and 2.64 (×2) Å, 2 Mo at 2.50 Å and 1 W at 2.68 Å. One W lies in the sheet's middle plane, in a hollow, with 6 Se at 2.49 (×2), 2.57 (×2) and 2.66 (×2) Å and 4 Mo at 2.52 (×2), 2.68 and 3.70 Å. A site of Mo is empty, and around it Se–Se is 3.31, 3.34, 3.39, 3.60 (×2) and 3.66 (×4) Å, against 3.28 and 3.30 Å in the perfect sheet.", "largest_moments_μB": ["Mo 0.46", "Mo 0.41", "Mo 0.07", "Mo 0.06", "Mo -0.05", "Mo -0.05"], "Bader_charges_e": ["Mo +0.87", "W +1.03"], "one_electron_levels_in_the_gap_eV": {"HSE06": ["0.21: up, filled, 53% on Mo, 32% on Se, 15% on W", "1.47: up, empty, 64% on Mo, 30% on Se, 6% on W", "1.66: up, empty, 74% on Mo, 23% on Se", "1.83: up, empty, 61% on Mo, 33% on Se, 6% on W", "1.95: up, empty, 59% on Mo, 30% on Se, 11% on W", "0.24: down, filled, 57% on Mo, 28% on Se, 14% on W", "1.24: down, empty, 67% on Mo, 29% on Se, 5% on W", "1.54: down, empty, 63% on Mo, 30% on Se, 7% on W", "1.71: down, empty, 74% on Mo, 22% on Se", "1.84: down, empty, 62% on Mo, 32% on Se, 6% on W", "1.95: down, empty, 59% on Mo, 30% on Se, 11% on W"], "r²SCAN+rVV10 with spin–orbit coupling": ["0.04: filled", "0.19 (×2): filled", "0.74: empty", "1.06: empty", "1.10: empty", "1.20 (×2): empty", "1.23 (×2): empty", "1.36 (×2): empty"]}, "charge_correction_eV": 0.73, "nearest_atoms": ["Mo -1.34 0.26 0.00", "W 1.34 0.25 0.00", "Se 1.81 -1.55 1.67", "Se 1.81 -1.55 -1.67", "Se -1.80 -1.55 1.66", "Se -1.79 -1.55 -1.66", "Mo -3.61 -0.79 0.00", "Mo -1.61 2.76 0.00", "Mo 3.63 -0.79 0.00", "Mo 1.62 2.76 0.00", "Se 0.00 1.65 1.69", "Se 0.00 1.65 -1.69", "Se -3.18 1.32 1.57", "Se -3.18 1.32 -1.57", "Se 3.20 1.32 1.57", "Se 3.20 1.32 -1.57", "Mo 1.71 -3.43 0.00", "Mo -1.69 -3.43 0.00"], "next_states_found": [{"higher_by_eV": {"HSE06": 0.09}, "net_spin_μB": 1, "structure": "One Mo lies in the sheet's middle plane, in a hollow, with 2 Mo at 2.40 and 2.42 Å, 1 W at 2.45 Å and 6 Se at 2.51 (×4) and 2.56 (×2) Å. One W lies 0.50 Å sideways from a site of Mo, with 6 Se at 2.43 (×2), 2.65 (×2) and 2.72 (×2) Å and 5 Mo at 2.45, 2.95 (×2), 3.36 and 3.38 Å. Of the host's atoms, these have drawn together: Mo–Mo from 3.28 to 2.87 Å, Mo–Mo from 3.28 to 2.88 Å and Mo–Mo from 3.28 to 2.93 Å."}]}, {"charge": 0, "method": "HSE06", "net_spin_μB": 0, "structure": "One Mo lies in the sheet's middle plane, in a hollow, with 6 Se at 2.48 (×2), 2.57 (×2) and 2.64 (×2) Å, 2 Mo at 2.50 Å and 1 W at 2.64 Å. One W lies in the sheet's middle plane, in a hollow, with 6 Se at 2.48 (×2), 2.57 (×2) and 2.67 (×2) Å and 4 Mo at 2.52 (×2), 2.64 and 3.73 Å. A site of Mo is empty, and around it Se–Se is 3.26, 3.30, 3.37, 3.46 (×2) and 3.67 (×4) Å, against 3.28 and 3.30 Å in the perfect sheet.", "Bader_charges_e": ["Mo +0.87", "W +1.04"], "one_electron_levels_in_the_gap_eV": {"HSE06": ["0.25: filled, 60% on Mo, 28% on Se, 12% on W", "0.55: filled, 64% on Mo, 30% on Se, 6% on W", "1.62: empty, 63% on Mo, 30% on Se, 7% on W", "1.71: empty, 73% on Mo, 22% on Se, 5% on W", "1.90: empty, 60% on Mo, 33% on Se, 7% on W"], "r²SCAN+rVV10 with spin–orbit coupling": ["0.25 (×2): filled", "0.53 (×2): filled", "1.17 (×2): empty", "1.24 (×2): empty", "1.32 (×2): empty"]}, "nearest_atoms": ["Mo -1.33 0.28 0.00", "W 1.32 0.24 0.00", "Se 1.74 -1.56 -1.65", "Se 1.74 -1.56 1.65", "Se -1.72 -1.56 1.63", "Se -1.72 -1.56 -1.63", "Mo -3.58 -0.81 0.00", "Mo -1.62 2.77 0.00", "Mo 3.61 -0.81 0.00", "Mo 1.64 2.76 0.00", "Se 0.00 1.68 1.69", "Se 0.00 1.68 -1.69", "Se -3.18 1.31 1.57", "Se -3.18 1.31 -1.58", "Se 3.20 1.30 1.57", "Se 3.20 1.30 -1.57", "Mo 1.65 -3.47 0.00", "Mo -1.63 -3.48 0.00"]}, {"charge": -1, "method": "HSE06", "net_spin_μB": 1, "structure": "One Mo lies in the sheet's middle plane, in a hollow, with 6 Se at 2.49 (×2), 2.57 (×2) and 2.61 (×2) Å, 2 Mo at 2.53 Å and 1 W at 2.64 Å. One W lies in the sheet's middle plane, in a hollow, with 6 Se at 2.48 (×2), 2.57 (×2) and 2.67 (×2) Å and 4 Mo at 2.52 (×2), 2.64 and 3.74 Å. A site of Mo is empty, and around it Se–Se is 3.23, 3.30, 3.35, 3.48 (×2), 3.68 (×2) and 3.70 (×2) Å, against 3.28 and 3.30 Å in the perfect sheet.", "largest_moments_μB": ["Mo 0.63", "Mo 0.33", "Mo -0.31", "Mo 0.15", "Mo 0.06"], "Bader_charges_e": ["Mo +0.86", "W +1.04"], "one_electron_levels_in_the_gap_eV": {"HSE06": ["0.31: up, filled, 60% on Mo, 28% on Se, 12% on W", "0.56: up, filled, 63% on Mo, 31% on Se, 7% on W", "1.02: up, filled, 74% on Mo, 24% on Se", "1.68: up, empty, 64% on Mo, 27% on Se, 10% on W", "0.34: down, filled, 60% on Mo, 27% on Se, 13% on W", "0.58: down, filled, 63% on Mo, 30% on Se, 7% on W", "1.68: down, empty, 61% on Mo, 28% on Se, 11% on W", "1.96: down, empty, 72% on Mo, 26% on Se"], "r²SCAN+rVV10 with spin–orbit coupling": ["0.32 (×2): filled", "0.57 (×2): filled", "1.03: filled", "1.24 (×2): empty", "1.39: empty", "1.44: empty"]}, "charge_correction_eV": 0.68, "nearest_atoms": ["Mo -1.33 0.28 0.00", "W 1.31 0.25 0.00", "Se 1.74 -1.55 1.65", "Se 1.74 -1.55 -1.65", "Se -1.74 -1.57 1.61", "Se -1.74 -1.57 -1.61", "Mo 3.60 -0.81 0.00", "Mo -3.61 -0.81 0.00", "Mo -1.62 2.79 0.00", "Mo 1.65 2.76 0.00", "Se 0.00 1.69 1.68", "Se 0.00 1.69 -1.68", "Se -3.16 1.28 1.57", "Se -3.16 1.28 -1.57", "Se 3.20 1.30 1.57", "Se 3.20 1.30 -1.57", "Mo 1.67 -3.47 0.00", "Mo -1.67 -3.50 0.00"], "next_states_found": [{"higher_by_eV": {"HSE06": 0.88}, "net_spin_μB": 1, "structure": "One Mo lies 1.18 Å along the normal and 0.12 Å sideways from a site of Mo, with 1 W at 2.25 Å, 3 Se at 2.38 and 2.40 (×2) Å and 6 Mo at 3.45, 3.47, 3.54, 3.58 and 3.67 (×2) Å. From it, that site's other neighbours are 3 Se at 3.79 (×2) and 3.80 Å. One W lies 1.06 Å along the normal and 0.09 Å sideways from a site of Mo, with 7 Mo at 2.25, 3.44, 3.46, 3.50, 3.54 and 3.60 (×2) Å and 3 Se at 2.39 Å."}]}, {"charge": -2, "method": "HSE06", "net_spin_μB": 0, "structure": "One Mo lies in the sheet's middle plane, in a hollow, with 6 Se at 2.49 (×2), 2.56 (×2) and 2.61 (×2) Å, 2 Mo at 2.53 Å and 1 W at 2.65 Å. One W lies in the sheet's middle plane, in a hollow, with 6 Se at 2.49 (×2), 2.56 (×2) and 2.63 (×2) Å and 4 Mo at 2.55 (×2), 2.65 and 3.78 Å. A site of Mo is empty, and around it Se–Se is 3.23, 3.25, 3.34, 3.49 (×2) and 3.71 (×4) Å, against 3.28 and 3.30 Å in the perfect sheet.", "largest_moments_μB": ["Mo -0.65", "Mo 0.64", "Mo -0.39", "Mo 0.38", "Mo 0.13", "W -0.11", "Mo 0.06"], "Bader_charges_e": ["Mo +0.86", "W +1.02"], "one_electron_levels_in_the_gap_eV": {"HSE06": ["0.37: up, filled, 61% on Mo, 28% on Se, 12% on W", "0.58: up, filled, 62% on Mo, 31% on Se, 7% on W", "1.02: up, filled, 74% on Mo, 24% on Se", "1.97: up, empty, 62% on Mo, 30% on Se, 7% on W", "0.38: down, filled, 61% on Mo, 27% on Se, 12% on W", "0.58: down, filled, 62% on Mo, 30% on Se, 8% on W", "1.04: down, filled, 67% on Mo, 25% on Se, 8% on W", "1.95: down, empty, 68% on Mo, 29% on Se"], "r²SCAN+rVV10 with spin–orbit coupling": ["0.35: filled", "0.40: filled", "0.60 (×2): filled", "1.03: filled", "1.06: filled", "1.42: empty"]}, "charge_correction_eV": 2.8, "nearest_atoms": ["Mo -1.33 0.28 0.00", "W 1.32 0.26 0.00", "Se 1.75 -1.58 1.63", "Se 1.75 -1.58 -1.63", "Se -1.73 -1.57 1.61", "Se -1.73 -1.57 -1.61", "Mo -3.61 -0.82 0.00", "Mo -1.63 2.79 0.00", "Mo 3.63 -0.82 0.00", "Mo 1.64 2.79 0.00", "Se 0.00 1.70 1.67", "Se 0.00 1.70 -1.67", "Se -3.16 1.28 1.57", "Se -3.16 1.28 -1.57", "Se 3.17 1.28 1.57", "Se 3.17 1.28 -1.57", "Mo 1.69 -3.51 0.00", "Mo -1.68 -3.51 0.00"], "next_states_found": [{"higher_by_eV": {"HSE06": 0.0}, "net_spin_μB": 2, "structure": "One Mo lies in the sheet's middle plane, in a hollow, with 6 Se at 2.49 (×2), 2.56 (×2) and 2.61 (×2) Å, 2 Mo at 2.53 Å and 1 W at 2.65 Å. One W lies in the sheet's middle plane, in a hollow, with 6 Se at 2.49 (×2), 2.57 (×2) and 2.63 (×2) Å and 4 Mo at 2.54 (×2), 2.65 and 3.79 Å. A site of Mo is empty, and around it Se–Se is 3.22, 3.25, 3.34, 3.47 (×2) and 3.71 (×4) Å, against 3.28 and 3.30 Å in the perfect sheet."}, {"higher_by_eV": {"HSE06": 0.85}, "net_spin_μB": 0, "structure": "One W lies in the sheet's middle plane, in a hollow, with 4 Mo at 2.42 (×2), 2.59 and 3.20 Å and 6 Se at 2.44 (×2), 2.56 (×2) and 2.86 (×2) Å. Of the host's atoms, these have drawn together: Mo–Mo from 3.28 to 2.85 Å (×2). Of the host's atoms, these have drawn apart: Mo–Se from 2.51 to 3.69 Å (×2). The sheet bends by 0.2 Å across the cell."}]}], "lowest_neutral_shapes_of_the_search": [{"method": "r²SCAN+rVV10, roughly, in the small cell", "above_the_lowest_eV": 0.0, "net_spin_μB": 0, "structure": "One Mo lies in the sheet's middle plane, in a hollow, with 6 Se at 2.49 (×2), 2.57 (×2) and 2.67 (×2) Å, 2 Mo at 2.50 Å and 1 W at 2.64 Å. One W lies in the sheet's middle plane, in a hollow, with 6 Se at 2.48 (×2), 2.57 (×2) and 2.70 (×2) Å and 4 Mo at 2.51 (×2), 2.64 and 3.72 Å. A site of Mo is empty, and around it Se–Se is 3.30, 3.34, 3.40 (×2), 3.42 and 3.63 (×4) Å, against 3.30 Å in the perfect sheet. Of the host's atoms, these have drawn together: Mo–Mo from 3.30 to 2.95 Å (×2)."}, {"method": "r²SCAN+rVV10, roughly, in the small cell", "above_the_lowest_eV": 0.03, "net_spin_μB": 0, "structure": "One Mo lies 1.13 Å along the normal from a site of Mo, with 1 W at 2.23 Å, 3 Se at 2.40 Å and 6 Mo at 3.52 Å. From it, that site's other neighbours are 3 Se at 3.78 Å. One W lies 1.09 Å along the normal from a site of Mo, with 7 Mo at 2.23 and 3.52 (×6) Å and 3 Se at 2.39 Å."}, {"method": "r²SCAN+rVV10, roughly, in the small cell", "above_the_lowest_eV": 0.35, "net_spin_μB": 2, "structure": "One Mo lies in the sheet's middle plane, in a hollow, with 2 Mo at 2.41 and 2.43 Å, 1 W at 2.45 Å and 6 Se at 2.52 (×4) and 2.57 (×2) Å. One W lies 0.50 Å sideways from a site of Mo, with 6 Se at 2.43 (×2), 2.67 (×2) and 2.74 (×2) Å and 5 Mo at 2.45, 2.89, 2.94, 3.35 and 3.40 Å. Of the host's atoms, these have drawn together: Mo–Mo from 3.30 to 2.83 Å, Mo–Mo from 3.30 to 2.88 Å (×2) and Mo–Mo from 3.30 to 2.90 Å."}, {"method": "r²SCAN+rVV10, roughly, in the small cell", "above_the_lowest_eV": 0.44, "net_spin_μB": 2, "structure": "One W lies in the sheet's middle plane, in a hollow, with 3 Mo at 2.45 Å and 6 Se at 2.53 Å. Of the host's atoms, these have drawn together: Mo–Mo from 3.30 to 2.87 Å (×2), Mo–Mo from 3.30 to 2.89 Å (×2) and Mo–Mo from 3.30 to 2.90 Å (×2)."}], "the_same_neutral_atoms_as_another_defect": {"lower_by_eV": {"HSE06": 0.99, "r²SCAN+rVV10": 1.12}, "method": "HSE06", "net_spin_μB": 0, "structure": "One Se lies 2.14 Å outwards and 0.33 Å sideways from a site of Se, with 1 W at 2.27 Å. From it, that site's other neighbours are 3 Mo at 3.98 and 4.46 (×2) Å. One W lies 0.14 Å outwards and 0.73 Å sideways from a site of Se, with 5 Se at 2.27, 2.60 (×2) and 3.37 (×2) Å and 4 Mo at 2.58 (×2), 3.01 and 3.50 Å."}, "run_times": ["r²SCAN+rVV10 single point in our DFT code (48 atoms): 16 s on 4 vCPUs (AMD EPYC).", "r²SCAN+rVV10 rough relaxations of the search, up to eight in turn, in our DFT code, 18 runs (49 atoms): 90 to 3,205 s each on 4 vCPUs (AMD EPYC 9755).", "relaxations with a learned potential, and not DFT (49 atoms): 5 s on one shared H100.", "r²SCAN+rVV10 single point in our DFT code, 7 runs (108 to 109 atoms): 37 to 190 s each on 16 vCPUs (AMD EPYC, AMD EPYC 9755, Intel Xeon 6975P-C).", "r²SCAN+rVV10 relaxation in our DFT code, 19 runs (109 atoms): 106 to 499 s each on 16 vCPUs (AMD EPYC 9755, Intel Xeon 6975P-C, Intel Xeon Platinum 8488C).", "HSE06 single point in our DFT code (108 atoms): 18 s on one H200.", "HSE06 relaxation in our DFT code, 13 runs (109 atoms): 14 to 34 s each on one H100.", "r²SCAN+rVV10 search for a lower electronic state in our DFT code, 8 runs (109 atoms): 557 to 810 s each on 16 vCPUs (AMD EPYC 9755, Intel Xeon 6975P-C, Intel Xeon Platinum 8488C).", "HSE06 search for a lower electronic state in our DFT code, 7 runs (109 atoms): 45 to 89 s each on one H100.", "screened hybrid single point in our DFT code (108 atoms): 23 s on one H200.", "screened hybrid single point with a search for a lower electronic state in our DFT code, 5 runs (109 atoms): 43 to 150 s each on one H100.", "rev-vdW-DF2 single point in our DFT code (108 atoms): 30 s on 16 vCPUs (AMD EPYC).", "rev-vdW-DF2 relaxation with a search for a lower electronic state in our DFT code, 5 runs (109 atoms): 114 to 449 s each on 16 vCPUs (AMD EPYC 9755).", "r²SCAN+rVV10 spin–orbit single point in our DFT code (108 atoms): 14 s on one H200.", "r²SCAN+rVV10 spin–orbit single point with a search for a lower electronic state in our DFT code, 5 runs (109 atoms): 20 to 54 s each on one H100."]}